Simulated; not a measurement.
{"material": "amorphous SiO₂/largely crystalline HfO₂ with an oxide layer of 50% Ge and 50% Ra", "family": "dipole layers between amorphous silica and largely crystalline hafnia", "design": {"dopant": "Ra", "codopant": "Ge", "share": 50}, "added_cations_1e14_per_cm2": {"Ge": 3.63, "Ra": 3.63}, "method": "Learned potentials made this structure. NEP89 quenched the two films, and PET-MAD relaxed them, and then, with every mass set to 25 u, melted the middle of the stack at 5000 K, held it at 3200 K for 4.5 ps, cooled it to 1400 K in 9 ps and then to 100 K, and relaxed it. r²SCAN at 500 eV (PAW, Γ point, dipole correction) then relaxed it for up to 12 steps, towards 0.12 eV/Å. Atoms tagged 0 stayed where the potentials put them, and those tagged 2 moved as one body. The undoped stacks' and crystalline oxides' values were calculated beforehand in the DFT code, with the same PAW files. A threshold shift is the vacuum step of a blank, which is the same stack with a layer of HfO₂, less this stack's.", "check_against_measurements": "This method missed its check: for six elements, differences between mean shifts were 0.32 V off, where 0.25 was allowed and predicting no change gives 0.44. That supports a large change's direction, and not its size. The other quantities are unchecked. No measured shift was compared for Ge. No measured shift was compared for Ra.", "limits": "There is no silicon channel, gate metal or fixed charge, and the layer was put at the interface by hand. The potentials have no explicit long-range electrostatics. PET-MAD's energies favour large dipoles more than r²SCAN's do, so it probably exaggerates differences between layers. The slab's free faces can set its gap. The melt's height is fixed by an assumed volume for each oxide, which the added thickness mostly repeats.", "note": "This is one small glass. Its step scatters from glass to glass by 0.6 to 1.2 V, depending on the layer, so only the mean of many is a prediction. A state's shares are as the DFT code divides it among the atoms, and another division would give other shares.", "zero_of_the_shifts": "The blank only adds HfO₂ to HfO₂, which should shift nothing, yet its vacuum step lies 0.26 ± 0.05 V from that of the stack with no layer, for an unknown cause. So the zero of these shifts is unsure by about that much, and those from the blank were mostly more negative than the measured ones.", "threshold_shift_of_all_cells_V": {"mean": -0.895, "standard_error": 0.082, "cells": 118, "mean_from_the_stack_with_no_layer": -0.644}, "r2SCAN": {"vacuum_step_hafnia_less_silica_eV": 0.677, "slab_gap_eV": 3.273, "highest_filled_state_shares": {"Si": 0.0, "O": 0.95, "Hf": 0.04, "Ra": 0.0, "Ge": 0.0}, "lowest_empty_state_shares": {"Si": 0.24, "O": 0.65, "Hf": 0.01, "Ra": 0.02, "Ge": 0.09}, "threshold_shift_V": -1.298, "largest_force_left_eV_per_angstrom": 0.094, "dopants": {"Ge": {"effective_coordination_number": 3.93, "oxygen_bond_angstrom": 1.752, "share_of_its_oxygens_on_Si": 0.5, "share_of_its_oxygens_on_Hf": 0.29}, "Ra": {"effective_coordination_number": 6.35, "oxygen_bond_angstrom": 2.844, "share_of_its_oxygens_on_Si": 0.24, "share_of_its_oxygens_on_Hf": 0.68}}, "Si_O_Si_bridges": 44, "oxygens_on_one_Si": 8, "O_O_bonds": 0}, "structure_from_the_learned_potentials": {"cell_angstrom": [10.5, 10.5, 30.0], "elements": "Si O O Si Si O O O O Si O O O Si O Si O Si O O O O Si O Si Si Si Si O O Si O O O Si Si Si Si O O O O Si O O O Si O O O O O O O O Si O O O O O O O O O Si O Si O Si O Si O O O Hf O O Hf O Hf Hf Hf O O Hf Hf O Hf O O O Hf O Hf O O O O O Hf Hf O O Hf O Hf O O O O O O Hf Hf O O Hf O O O O O Hf O Hf O O O Hf O Hf O O O Hf Hf O O Hf O O O O O Ra O O Ge Ra O O Ge Ge O O O O O Ra O Ra O Ge", "tags": "01111010111010101101110001110011001101001000010100111111110111100010000121221121212121122221121111212221221111211112212212112222221221121211212111111111111111111111", "positions_angstrom": [[6.169, 8.598, 8.608], [3.56, 9.542, 11.449], [9.955, 3.221, 9.732], [9.903, 10.068, 11.058], [7.839, 5.831, 11.635], [3.147, 6.063, 6.849], [3.626, 5.709, 10.844], [7.966, 6.501, 6.106], [5.391, 8.222, 9.998], [7.472, 9.899, 13.083], [0.374, 2.948, 12.232], [3.481, 0.656, 8.269], [6.412, 5.478, 10.964], [1.668, 5.991, 7.539], [6.301, 9.631, 12.006], [1.436, 3.488, 6.24], [0.946, 10.166, 11.55], [1.802, 2.576, 12.973], [7.749, 8.847, 8.8], [6.986, 0.694, 13.976], [4.926, 1.127, 10.299], [1.839, 7.575, 11.525], [9.06, 3.06, 6.586], [9.16, 4.525, 7.23], [2.323, 1.757, 8.457], [10.361, 4.004, 11.068], [4.951, 4.996, 11.465], [2.107, 6.274, 10.579], [2.502, 4.258, 5.227], [5.231, 5.897, 5.449], [8.814, 7.862, 9.508], [8.953, 4.643, 11.587], [0.892, 1.212, 8.978], [1.892, 6.64, 9.019], [5.013, 8.819, 11.456], [2.442, 5.031, 14.759], [6.396, 6.218, 6.593], [2.098, 9.108, 12.034], [6.425, 4.864, 7.53], [9.197, 1.808, 7.619], [7.754, 6.034, 13.249], [5.918, 7.503, 7.449], [6.14, 3.351, 6.953], [2.119, 2.193, 6.904], [5.834, 2.175, 8.023], [2.947, 2.8, 9.549], [3.899, 4.96, 5.876], [5.737, 6.969, 14.894], [10.445, 3.09, 5.645], [4.702, 3.563, 6.204], [3.405, 4.362, 15.941], [2.89, 1.919, 11.979], [0.996, 5.136, 10.934], [3.239, 6.431, 14.379], [4.826, 7.609, 12.519], [3.896, 2.29, 10.78], [4.912, 3.436, 11.199], [9.202, 0.759, 10.198], [7.493, 2.953, 6.071], [2.057, 9.196, 13.667], [8.3, 7.157, 10.878], [9.995, 8.789, 10.072], [1.501, 1.483, 14.131], [9.209, 6.753, 8.437], [0.376, 6.528, 6.619], [5.028, 0.92, 8.687], [5.397, 2.279, 15.626], [9.854, 1.72, 9.102], [5.696, 10.062, 8.187], [9.309, 6.097, 6.989], [1.32, 4.409, 7.6], [4.7, 6.567, 13.716], [7.309, 10.123, 22.955], [8.042, 3.044, 18.514], [2.055, 2.387, 24.721], [5.559, 3.758, 23.246], [3.346, 9.522, 18.971], [4.667, 4.096, 18.064], [3.811, 6.342, 24.348], [2.392, 10.29, 16.345], [2.059, 3.757, 23.248], [7.731, 5.065, 17.886], [9.058, 9.009, 23.248], [5.474, 9.397, 21.221], [5.561, 5.197, 24.772], [7.432, 2.95, 20.475], [0.126, 1.902, 20.646], [7.307, 7.597, 22.764], [0.311, 6.344, 24.348], [0.306, 7.596, 22.764], [9.058, 7.638, 24.721], [6.615, 4.577, 16.122], [2.152, 0.486, 18.273], [5.56, 10.447, 24.771], [0.034, 6.263, 16.779], [1.508, 5.466, 17.861], [5.594, 6.875, 20.857], [7.03, 8.954, 19.089], [2.056, 7.637, 24.723], [0.615, 3.344, 19.363], [2.058, 9.008, 23.25], [7.31, 6.343, 24.348], [3.803, 7.596, 22.765], [8.986, 6.501, 18.677], [0.309, 1.094, 24.346], [0.309, 10.121, 22.958], [2.421, 3.748, 18.225], [5.479, 3.671, 21.108], [2.095, 1.304, 20.665], [0.168, 0.771, 18.773], [0.305, 2.345, 22.762], [3.171, 3.965, 20.174], [3.461, 6.669, 19.489], [7.423, 7.242, 20.094], [7.214, 10.229, 20.622], [9.059, 10.447, 24.772], [3.802, 2.345, 22.762], [4.986, 5.312, 19.798], [0.31, 4.873, 22.959], [2.059, 10.446, 24.772], [6.175, 6.424, 18.301], [5.556, 2.388, 24.717], [2.055, 8.692, 21.199], [3.847, 8.321, 20.573], [2.062, 5.195, 24.773], [3.809, 1.094, 24.346], [9.056, 2.388, 24.717], [3.809, 4.872, 22.958], [5.556, 7.638, 24.72], [9.059, 3.759, 23.246], [5.974, 1.373, 20.248], [7.31, 1.095, 24.344], [3.808, 10.121, 22.958], [8.675, 1.142, 20.505], [9.453, 4.368, 16.828], [5.558, 9.009, 23.247], [4.003, 2.118, 20.558], [7.304, 2.348, 22.761], [1.454, 2.401, 17.097], [9.965, 2.526, 17.611], [9.06, 5.197, 24.772], [8.653, 8.72, 21.029], [7.31, 4.874, 22.956], [3.541, 1.855, 18.572], [7.213, 4.99, 19.924], [8.476, 3.147, 14.437], [8.91, 10.054, 12.352], [7.752, 8.719, 14.167], [5.087, 3.812, 16.389], [8.778, 9.529, 17.095], [0.97, 5.478, 15.148], [9.194, 1.491, 16.181], [2.487, 0.104, 14.651], [5.579, 0.585, 15.178], [8.462, 6.712, 15.985], [2.401, 3.966, 13.539], [4.172, 0.29, 14.168], [5.029, 5.116, 13.095], [9.229, 3.533, 21.198], [4.138, 7.938, 17.026], [5.907, 9.908, 16.339], [0.73, 6.504, 20.361], [0.449, 8.079, 17.075], [7.483, 7.065, 14.638]]}, "structure_after_r2SCAN": {"cell_angstrom": [10.5, 10.5, 30.0], "elements": "Si O O Si Si O O O O Si O O O Si O Si O Si O O O O Si O Si Si Si Si O O Si O O O Si Si Si Si O O O O Si O O O Si O O O O O O O O Si O O O O O O O O O Si O Si O Si O Si O O O Hf O O Hf O Hf Hf Hf O O Hf Hf O Hf O O O Hf O Hf O O O O O Hf Hf O O Hf O Hf O O O O O O Hf Hf O O Hf O O O O O Hf O Hf O O O Hf O Hf O O O Hf Hf O O Hf O O O O O Ra O O Ge Ra O O Ge Ge O O O O O Ra O Ra O Ge", "tags": "01111010111010101101110001110011001101001000010100111111110111100010000121221121212121122221121111212221221111211112212212112222221221121211212111111111111111111111", "positions_angstrom": [[6.169, 8.598, 8.608], [3.513, 9.526, 11.395], [9.93, 3.218, 9.727], [9.859, 10.061, 11.079], [7.755, 5.811, 11.65], [3.147, 6.063, 6.849], [3.536, 5.672, 10.859], [7.966, 6.501, 6.106], [5.366, 8.209, 9.975], [7.4, 9.895, 13.082], [0.3, 2.942, 12.224], [3.481, 0.656, 8.269], [6.323, 5.47, 10.97], [1.668, 5.991, 7.539], [6.252, 9.598, 11.977], [1.436, 3.488, 6.24], [0.899, 10.157, 11.565], [1.733, 2.569, 12.96], [7.749, 8.847, 8.8], [6.9, 0.692, 13.939], [4.911, 1.142, 10.292], [1.787, 7.578, 11.532], [9.06, 3.06, 6.586], [9.16, 4.525, 7.23], [2.323, 1.757, 8.457], [10.281, 4.004, 11.089], [4.868, 4.99, 11.503], [2.036, 6.273, 10.6], [2.502, 4.258, 5.227], [5.231, 5.897, 5.449], [8.791, 7.844, 9.527], [8.847, 4.606, 11.573], [0.892, 1.212, 8.978], [1.892, 6.64, 9.019], [4.962, 8.792, 11.444], [2.366, 5.001, 14.736], [6.396, 6.218, 6.593], [2.067, 9.112, 12.05], [6.425, 4.864, 7.53], [9.197, 1.808, 7.619], [7.654, 6.026, 13.249], [5.918, 7.503, 7.449], [6.14, 3.351, 6.953], [2.119, 2.193, 6.904], [5.834, 2.175, 8.023], [2.966, 2.817, 9.511], [3.899, 4.96, 5.876], [5.632, 7.009, 14.903], [10.445, 3.09, 5.645], [4.702, 3.563, 6.204], [3.343, 4.301, 15.862], [2.792, 1.906, 11.921], [0.883, 5.168, 10.914], [3.134, 6.429, 14.368], [4.737, 7.588, 12.502], [3.857, 2.285, 10.787], [4.856, 3.426, 11.249], [9.191, 0.733, 10.161], [7.493, 2.953, 6.071], [2.065, 9.223, 13.669], [8.233, 7.115, 10.855], [9.96, 8.762, 10.109], [1.452, 1.49, 14.122], [9.209, 6.753, 8.437], [0.376, 6.528, 6.619], [5.028, 0.92, 8.687], [5.46, 2.27, 15.698], [9.854, 1.72, 9.102], [5.696, 10.062, 8.187], [9.309, 6.097, 6.989], [1.32, 4.409, 7.6], [4.605, 6.576, 13.738], [7.188, 10.049, 23.028], [7.951, 3.016, 18.573], [1.934, 2.314, 24.793], [5.438, 3.685, 23.318], [3.21, 9.508, 19.028], [4.516, 4.097, 18.087], [3.69, 6.269, 24.421], [2.357, 10.317, 16.377], [1.938, 3.684, 23.32], [7.621, 5.027, 17.923], [8.937, 8.935, 23.32], [5.342, 9.371, 21.289], [5.441, 5.124, 24.844], [7.318, 2.923, 20.534], [-0.009, 1.868, 20.691], [7.186, 7.523, 22.836], [0.19, 6.27, 24.421], [0.185, 7.522, 22.836], [8.938, 7.565, 24.794], [6.486, 4.598, 16.157], [2.042, 0.489, 18.348], [5.44, 10.374, 24.843], [-0.052, 6.215, 16.776], [1.408, 5.455, 17.885], [5.511, 6.869, 20.876], [6.922, 8.965, 19.12], [1.935, 7.564, 24.796], [0.5, 3.342, 19.437], [1.937, 8.934, 23.322], [7.19, 6.27, 24.42], [3.683, 7.522, 22.837], [8.872, 6.478, 18.672], [0.188, 1.021, 24.418], [0.188, 10.048, 23.03], [2.264, 3.734, 18.337], [5.37, 3.639, 21.171], [1.971, 1.279, 20.675], [0.03, 0.765, 18.805], [0.184, 2.272, 22.834], [3.065, 3.943, 20.258], [3.354, 6.641, 19.539], [7.324, 7.233, 20.062], [7.083, 10.19, 20.687], [8.938, 10.373, 24.844], [3.681, 2.272, 22.835], [4.881, 5.303, 19.846], [0.19, 4.799, 23.031], [1.939, 10.373, 24.844], [6.062, 6.38, 18.33], [5.435, 2.315, 24.789], [1.94, 8.625, 21.274], [3.715, 8.292, 20.62], [1.941, 5.122, 24.845], [3.688, 1.021, 24.419], [8.935, 2.315, 24.79], [3.688, 4.798, 23.03], [5.436, 7.565, 24.792], [8.938, 3.686, 23.318], [5.86, 1.351, 20.296], [7.189, 1.022, 24.417], [3.687, 10.048, 23.03], [8.546, 1.105, 20.579], [9.319, 4.335, 16.835], [5.437, 8.936, 23.32], [3.898, 2.096, 20.622], [7.184, 2.274, 22.833], [1.346, 2.401, 17.16], [9.836, 2.496, 17.623], [8.939, 5.124, 24.844], [8.509, 8.655, 21.09], [7.189, 4.801, 23.028], [3.436, 1.846, 18.637], [7.091, 4.949, 19.952], [8.226, 3.178, 14.499], [8.836, 10.075, 12.335], [7.695, 8.698, 14.126], [4.979, 3.789, 16.431], [8.664, 9.495, 17.092], [0.889, 5.404, 15.142], [9.088, 1.488, 16.191], [2.449, 0.134, 14.693], [5.526, 0.581, 15.189], [8.37, 6.705, 15.974], [2.341, 3.978, 13.465], [4.103, 0.417, 14.159], [4.948, 5.125, 13.12], [9.111, 3.491, 21.261], [3.921, 7.889, 17.067], [5.837, 9.837, 16.273], [0.573, 6.41, 20.455], [0.382, 8.031, 16.974], [7.381, 7.067, 14.65]]}, "run_times": ["melt and quench of 2 cells with the learned potential PET-MAD, 64 runs (164 atoms): 2,034 to 4,594 s each on 4 vCPUs (AMD EPYC, Intel Xeon).", "r²SCAN relaxation, 128 runs (164 atoms): 271 to 3,019 s each on 16 vCPUs (AMD EPYC, Intel Xeon).", "HSE06 single point, 4 runs (164 atoms): 438 to 837 s each on 16 vCPUs (AMD EPYC, Intel Xeon)."]}